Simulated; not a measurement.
{"formula": "GaHfCl5", "space_group": "C2/c", "property": "spin–orbit splittings at the band edges", "method": {"name": "r²SCAN with spin–orbit coupling", "program": "dft", "known_error": "In our tests on 11 semiconductors with no atom heavier than tellurium, r²SCAN's split-off energies were typically 5% under the measured ones (in Carrier and Wei, arXiv:cond-mat/0403409), while its gaps are usually too narrow, and its spin splittings have had only one test against measurement (Sakano et al., arXiv:1205.3005)."}, "notes": ["The bands, and so the gap, were made self-consistent with spin–orbit coupling, with no atom moved.", "The crystal has an inversion, which with time reversal keeps every level twofold, so no band's spins are split.", "Coordinates of k are in the reciprocal axes of the conventional cell.", "The remaining notes are on the crystal's structure and ground state.", "The gap of a halide in r²SCAN+rVV10 is typically 25 to 35% too narrow, by our tests."], "values": {"r²SCAN_gap_without_the_coupling_eV": 2.9, "r²SCAN_gap_with_the_coupling_eV": 2.82, "valence_top_at": "zone-boundary point k = (0.5, 0.5, 0)", "conduction_bottom_at": "Γ", "valence_spin_splitting_meV": 0, "valence_spin_splitting_coefficient_α_eV_Å": 0, "conduction_spin_splitting_meV": 0, "conduction_spin_splitting_coefficient_α_eV_Å": 0}, "structure": {"cell": {"a": 11.208, "b": 8.031, "c": 9.608, "beta": 113.25}, "sites": [["Ga", "4e", 0, 0.4928, 0.25], ["Hf", "4a", 0, 0, 0], ["Cl", "4e", 0, 0.0963, 0.25], ["Cl", "8f", 0.0873, 0.2728, 0.9822], ["Cl", "8f", 0.2156, 0.1081, 0.6294]], "relaxed_in": "r²SCAN+rVV10", "starting_structure": "a calculated one from the Alexandria database"}, "ground_state": {"method": "r²SCAN+rVV10", "program": "dft", "energy_above_hull_meV_per_atom": 98, "magnetic_order": "none"}, "notes_on_the_results": {"notes": ["Without the coupling, the conduction edge at Γ has three levels within 355 meV. With it, the second pair of levels there lies 189 meV higher than the first, and the third 452 meV higher. The closest fit to one threefold level has a split-off energy of 222 meV. That doesn't count as a value, since levels so far apart may be unrelated, and fit by chance.", "Without the coupling, the valence edge isn't a threefold level that lies clear of the other bands, so it gets no split-off energy."]}, "run_times": {"this_property": ["r²SCAN single point (14 atoms, 30 k-points): 17 s on 4 vCPUs (Intel Xeon).", "r²SCAN single point (14 atoms, 128 k-points): 16 s on 16 vCPUs (Intel Xeon).", "r²SCAN single point with band energies, 2 runs (14 atoms, 30 k-points): 10 s (bands at 72 k-points) and 12 s (bands at 39 k-points) on 16 vCPUs (Intel Xeon).", "r²SCAN single point with band energies (14 atoms, 30 k-points, bands at 15 k-points): 20 s on 4 vCPUs (Intel Xeon).", "r²SCAN+SOC single point with band energies (14 atoms, 30 k-points, with a search for the band edges over many further k-points): 39 s on 16 vCPUs (Intel Xeon).", "Together these used 23 vCPU-minutes."]}}